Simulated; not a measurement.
{"material": "amorphous SiO₂/largely crystalline HfO₂ with an oxide layer of 75% Al and 25% Ge", "family": "dipole layers between amorphous silica and largely crystalline hafnia", "design": {"dopant": "Ge", "codopant": "Al", "share": 75}, "added_cations_1e14_per_cm2": {"Al": 5.44, "Ge": 1.81}, "method": "Learned potentials made this structure. NEP89 quenched the two films, and PET-MAD relaxed them, and then, with every mass set to 25 u, melted the middle of the stack at 5000 K, held it at 3200 K for 4.5 ps, cooled it to 1400 K in 9 ps and then to 100 K, and relaxed it. r²SCAN at 500 eV (PAW, Γ point, dipole correction) then relaxed it for up to 12 steps, towards 0.12 eV/Å. Atoms tagged 0 stayed where the potentials put them, and those tagged 2 moved as one body. The undoped stacks' and crystalline oxides' values were calculated beforehand in the DFT code, with the same PAW files. A threshold shift is the vacuum step of a blank, which is the same stack with a layer of HfO₂, less this stack's.", "check_against_measurements": "This method missed its check: for six elements, differences between mean shifts were 0.32 V off, where 0.25 was allowed and predicting no change gives 0.44. That supports a large change's direction, and not its size. The other quantities are unchecked. Measured with Al alone, in other stacks: +40 mV for each 10¹⁴/cm² (Suarez-Segovia et al., IEEE Electron Device Letters), and +0.12 V for 0.56 nm of its oxide (Zheng et al., IEEE Transactions on Electron Devices, 2022). No measured shift was compared for Ge.", "limits": "There is no silicon channel, gate metal or fixed charge, and the layer was put at the interface by hand. The potentials have no explicit long-range electrostatics. PET-MAD's energies favour large dipoles more than r²SCAN's do, so it probably exaggerates differences between layers. The slab's free faces can set its gap. The melt's height is fixed by an assumed volume for each oxide, which the added thickness mostly repeats.", "note": "This is one small glass. Its step scatters from glass to glass by 0.6 to 1.2 V, depending on the layer, so only the mean of many is a prediction. A state's shares are as the DFT code divides it among the atoms, and another division would give other shares.", "zero_of_the_shifts": "The blank only adds HfO₂ to HfO₂, which should shift nothing, yet its vacuum step lies 0.26 ± 0.05 V from that of the stack with no layer, for an unknown cause. So the zero of these shifts is unsure by about that much, and those from the blank were mostly more negative than the measured ones.", "threshold_shift_of_all_cells_V": {"mean": 0.224, "standard_error": 0.083, "cells": 125, "mean_from_the_stack_with_no_layer": 0.476}, "r2SCAN": {"vacuum_step_hafnia_less_silica_eV": -0.64, "slab_gap_eV": 3.408, "highest_filled_state_shares": {"O": 0.96, "Si": 0.0, "Hf": 0.01, "Al": 0.01, "Ge": 0.01}, "lowest_empty_state_shares": {"O": 0.53, "Si": 0.47, "Hf": 0.0, "Al": 0.0, "Ge": 0.0}, "threshold_shift_V": -1.214, "largest_force_left_eV_per_angstrom": 0.102, "dopants": {"Al": {"effective_coordination_number": 4.05, "oxygen_bond_angstrom": 1.781, "share_of_its_oxygens_on_Si": 0.45, "share_of_its_oxygens_on_Hf": 0.45}, "Ge": {"effective_coordination_number": 4.55, "oxygen_bond_angstrom": 1.81, "share_of_its_oxygens_on_Si": 0.4, "share_of_its_oxygens_on_Hf": 0.5}}, "Si_O_Si_bridges": 41, "oxygens_on_one_Si": 13, "O_O_bonds": 0}, "structure_from_the_learned_potentials": {"cell_angstrom": [10.5, 10.5, 29.0], "elements": "O O O O O O O O O O Si O O Si O Si O Si Si Si O O Si O Si Si O O O O O O O O O Si Si Si Si O O O O Si Si Si Si O O O O O O Si O Si Si Si O Si Si O O O Si O O O O O O O Hf O O Hf O O O Hf Hf O Hf O Hf Hf Hf Hf O Hf O O Hf O O O Hf Hf Hf O O O O O O O O O O O O Hf Hf O Hf Hf O O O Hf O O Hf O O O O O Hf O O O O O O Hf O O Hf O O O O Hf O Al Al O Ge O O Al O Al O O O O O Ge Al Al O O O", "tags": "000000101001100110010111001110000001011111110011010100101011101010111111111211222211112211212122112222211112221211221211111121212122122122112222111111111111111111111", "positions_angstrom": [[5.554, 1.892, 6.372], [6.562, 4.452, 5.864], [10.26, 9.547, 7.81], [0.335, 1.472, 8.928], [4.855, 10.169, 7.737], [3.696, 0.195, 5.396], [9.247, 8.138, 15.026], [0.95, 10.071, 5.483], [9.759, 8.408, 12.196], [6.982, 8.707, 7.838], [5.445, 3.518, 6.666], [1.998, 7.142, 15.762], [4.311, 0.418, 11.501], [2.313, 3.588, 6.3], [0.058, 5.784, 8.075], [3.236, 7.042, 8.796], [1.392, 4.411, 11.845], [0.138, 5.9, 6.461], [1.889, 1.726, 8.532], [5.566, 7.942, 13.444], [4.656, 7.613, 8.642], [1.87, 7.836, 8.65], [9.759, 9.764, 11.367], [7.938, 3.938, 9.983], [2.177, 0.62, 5.856], [10.296, 10.442, 9.138], [8.624, 2.799, 12.17], [1.963, 0.838, 12.483], [9.009, 5.355, 11.994], [8.821, 9.131, 5.779], [3.919, 3.954, 6.208], [5.776, 3.847, 8.256], [0.394, 7.495, 6.111], [2.238, 0.575, 7.464], [6.264, 9.827, 5.596], [5.766, 10.26, 11.486], [7.304, 8.705, 6.224], [3.096, 1.449, 11.48], [1.05, 6.394, 9.178], [0.629, 6.44, 13.594], [8.894, 10.15, 9.963], [6.015, 5.72, 9.963], [5.669, 7.007, 12.142], [2.901, 4.319, 12.385], [7.601, 5.665, 6.306], [6.919, 4.729, 9.06], [8.008, 1.361, 12.507], [5.964, 9.4, 12.838], [7.612, 5.646, 7.929], [3.933, 5.24, 11.499], [9.173, 5.46, 5.86], [9.298, 0.372, 12.479], [2.057, 3.175, 7.847], [10.387, 9.056, 6.267], [0.66, 9.903, 10.455], [5.102, 0.3, 6.252], [5.507, 5.563, 11.5], [5.566, 8.991, 8.602], [2.612, 5.612, 9.048], [1.907, 0.291, 13.986], [8.03, 4.175, 11.628], [7.103, 7.134, 5.769], [6.682, 7.396, 14.472], [1.957, 2.213, 5.434], [8.011, 7.12, 15.345], [1.336, 4.87, 5.95], [5.788, 9.341, 10.13], [8.657, 5.618, 15.275], [3.518, 2.836, 12.151], [0.498, 6.616, 10.592], [2.715, 1.639, 9.908], [6.92, 0.872, 11.394], [4.934, 2.826, 18.048], [10.225, 9.215, 18.397], [8.297, 7.013, 19.848], [1.287, 7.24, 22.072], [6.64, 1.672, 18.351], [9.824, 4.144, 17.771], [8.286, 5.874, 23.548], [10.037, 4.575, 23.176], [4.789, 1.99, 22.075], [4.789, 5.871, 23.544], [10.055, 5.527, 19.505], [8.688, 1.965, 19.885], [1.323, 3.302, 17.633], [8.356, 8.324, 18.367], [6.535, 9.823, 23.174], [6.539, 4.578, 23.175], [0.973, 4.64, 15.993], [6.252, 0.107, 19.524], [6.535, 8.351, 21.782], [1.255, 4.333, 19.405], [1.286, 1.989, 22.076], [10.132, 6.627, 17.69], [1.285, 8.68, 23.597], [8.284, 0.622, 23.551], [4.371, 8.445, 18.506], [9.991, 0.499, 19.477], [10.034, 9.825, 23.175], [3.038, 3.1, 21.79], [10.037, 3.101, 21.788], [8.284, 8.68, 23.594], [4.79, 3.431, 23.601], [1.149, 6.889, 19.883], [3.367, 10.493, 14.788], [4.903, 6.902, 19.847], [4.821, 4.373, 19.74], [4.783, 0.621, 23.547], [10.037, 8.35, 21.785], [3.036, 8.352, 21.785], [6.368, 8.843, 18.465], [8.286, 7.239, 22.069], [3.081, 5.423, 19.469], [4.596, 9.645, 20.173], [4.786, 7.239, 22.07], [3.038, 4.575, 23.177], [1.283, 1.463, 19.98], [1.287, 5.87, 23.545], [2.36, 1.533, 17.516], [6.462, 5.478, 19.515], [7.575, 7.255, 16.91], [3.07, 6.832, 18.087], [1.298, 7.921, 17.806], [8.099, 2.443, 16.255], [8.287, 3.432, 23.601], [1.524, 9.435, 16.484], [10.034, 5.822, 21.589], [8.237, 4.523, 19.707], [8.287, 1.988, 22.076], [4.636, 1.827, 19.926], [1.286, 3.428, 23.604], [3.029, 0.573, 21.59], [4.028, 7.897, 13.967], [3.037, 5.824, 21.59], [10.032, 0.572, 21.591], [3.06, 0.529, 19.475], [4.786, 8.679, 23.598], [6.534, 0.573, 21.59], [8.155, 2.979, 18.184], [8.201, 9.961, 19.644], [1.284, 0.62, 23.549], [6.538, 5.823, 21.587], [6.539, 3.102, 21.787], [3.035, 9.826, 23.175], [3.209, 4.011, 17.834], [10.45, 8.103, 13.762], [4.682, 0.109, 16.186], [5.142, 2.055, 16.093], [2.913, 8.597, 15.18], [6.467, 4.203, 17.863], [4.531, 0.269, 17.976], [0.196, 5.665, 12.03], [1.455, 9.166, 13.928], [1.064, 0.608, 16.633], [2.971, 4.786, 13.925], [6.416, 10.363, 15.9], [2.422, 9.213, 18.946], [7.158, 1.498, 13.848], [10.358, 1.487, 17.666], [6.841, 1.509, 15.54], [9.874, 5.307, 16.42], [1.787, 5.687, 14.761], [6.496, 4.447, 12.152], [0.99, 1.151, 14.978], [4.168, 8.816, 16.471]]}, "structure_after_r2SCAN": {"cell_angstrom": [10.5, 10.5, 29.0], "elements": "O O O O O O O O O O Si O O Si O Si O Si Si Si O O Si O Si Si O O O O O O O O O Si Si Si Si O O O O Si Si Si Si O O O O O O Si O Si Si Si O Si Si O O O Si O O O O O O O Hf O O Hf O O O Hf Hf O Hf O Hf Hf Hf Hf O Hf O O Hf O O O Hf Hf Hf O O O O O O O O O O O O Hf Hf O Hf Hf O O O Hf O O Hf O O O O O Hf O O O O O O Hf O O Hf O O O O Hf O Al Al O Ge O O Al O Al O O O O O Ge Al Al O O O", "tags": "000000101001100110010111001110000001011111110011010100101011101010111111111211222211112211212122112222211112221211221211111121212122122122112222111111111111111111111", "positions_angstrom": [[5.554, 1.892, 6.372], [6.562, 4.452, 5.864], [10.26, 9.547, 7.81], [0.335, 1.472, 8.928], [4.855, 10.169, 7.737], [3.696, 0.195, 5.396], [9.33, 8.103, 14.943], [0.95, 10.071, 5.483], [9.843, 8.35, 12.139], [6.982, 8.707, 7.838], [5.445, 3.518, 6.666], [2.036, 7.097, 15.773], [4.234, 0.283, 11.46], [2.313, 3.588, 6.3], [0.058, 5.784, 8.075], [3.247, 7.031, 8.81], [1.494, 4.246, 11.93], [0.138, 5.9, 6.461], [1.889, 1.726, 8.532], [5.602, 7.913, 13.453], [4.656, 7.613, 8.642], [1.866, 7.802, 8.686], [9.751, 9.729, 11.355], [7.979, 3.957, 9.956], [2.177, 0.62, 5.856], [10.296, 10.442, 9.138], [8.648, 2.694, 12.072], [1.949, 0.826, 12.509], [9.127, 5.233, 12.031], [8.821, 9.131, 5.779], [3.919, 3.954, 6.208], [5.776, 3.847, 8.256], [0.394, 7.495, 6.111], [2.238, 0.575, 7.464], [6.264, 9.827, 5.596], [5.726, 10.216, 11.484], [7.304, 8.705, 6.224], [3.088, 1.396, 11.49], [1.082, 6.326, 9.181], [0.736, 6.367, 13.582], [8.892, 10.139, 9.955], [6.011, 5.697, 9.98], [5.691, 6.972, 12.154], [3.004, 4.201, 12.474], [7.601, 5.665, 6.306], [6.919, 4.729, 9.06], [7.955, 1.319, 12.495], [5.969, 9.374, 12.833], [7.612, 5.646, 7.929], [3.999, 5.144, 11.579], [9.173, 5.46, 5.86], [9.192, 0.26, 12.498], [2.057, 3.175, 7.847], [10.387, 9.056, 6.267], [0.66, 9.911, 10.454], [5.102, 0.3, 6.252], [5.559, 5.519, 11.532], [5.566, 8.991, 8.602], [2.66, 5.579, 9.014], [1.919, 0.254, 14.007], [8.101, 4.116, 11.605], [7.103, 7.134, 5.769], [6.747, 7.386, 14.451], [1.957, 2.213, 5.434], [8.082, 7.132, 15.325], [1.336, 4.87, 5.95], [5.807, 9.309, 10.128], [8.683, 5.61, 15.312], [3.633, 2.722, 12.211], [0.606, 6.456, 10.631], [2.697, 1.655, 9.926], [6.831, 0.875, 11.398], [4.894, 2.82, 18.069], [10.197, 9.197, 18.449], [8.26, 6.996, 19.882], [1.242, 7.228, 22.107], [6.596, 1.674, 18.394], [9.802, 4.111, 17.806], [8.242, 5.863, 23.582], [9.992, 4.564, 23.211], [4.744, 1.979, 22.11], [4.744, 5.86, 23.579], [10.022, 5.513, 19.545], [8.663, 1.968, 19.903], [1.289, 3.259, 17.712], [8.319, 8.334, 18.426], [6.49, 9.812, 23.209], [6.495, 4.567, 23.21], [0.991, 4.599, 16.039], [6.216, 0.098, 19.561], [6.491, 8.34, 21.817], [1.215, 4.324, 19.466], [1.241, 1.978, 22.111], [10.147, 6.582, 17.715], [1.241, 8.668, 23.632], [8.24, 0.61, 23.586], [4.341, 8.429, 18.546], [9.955, 0.5, 19.504], [9.99, 9.814, 23.21], [2.993, 3.089, 21.825], [9.992, 3.09, 21.823], [8.239, 8.669, 23.629], [4.746, 3.42, 23.636], [1.106, 6.882, 19.925], [3.376, 10.46, 14.806], [4.858, 6.887, 19.892], [4.788, 4.357, 19.795], [4.739, 0.61, 23.581], [9.992, 8.339, 21.82], [2.992, 8.341, 21.819], [6.334, 8.822, 18.516], [8.242, 7.228, 22.104], [3.046, 5.406, 19.514], [4.557, 9.638, 20.206], [4.741, 7.228, 22.105], [2.993, 4.564, 23.212], [1.246, 1.474, 20.004], [1.243, 5.859, 23.58], [2.34, 1.497, 17.557], [6.417, 5.463, 19.566], [7.649, 7.356, 16.873], [3.037, 6.812, 18.131], [1.271, 7.912, 17.84], [8.058, 2.437, 16.283], [8.243, 3.421, 23.636], [1.52, 9.399, 16.501], [9.989, 5.811, 21.624], [8.195, 4.515, 19.734], [8.242, 1.977, 22.111], [4.588, 1.816, 19.955], [1.242, 3.417, 23.639], [2.985, 0.562, 21.625], [4.075, 7.861, 14.002], [2.992, 5.813, 21.625], [9.988, 0.561, 21.626], [3.026, 0.513, 19.51], [4.742, 8.668, 23.633], [6.489, 0.562, 21.625], [8.099, 2.982, 18.212], [8.168, 9.974, 19.683], [1.239, 0.609, 23.584], [6.494, 5.812, 21.622], [6.495, 3.09, 21.822], [2.991, 9.815, 23.21], [3.161, 3.983, 17.905], [10.535, 8.028, 13.698], [4.68, 0.091, 16.218], [5.119, 2.038, 16.121], [2.937, 8.556, 15.201], [6.415, 4.202, 17.893], [4.512, 0.242, 18.008], [0.312, 5.508, 12.066], [1.502, 9.12, 13.923], [1.054, 0.571, 16.655], [3.044, 4.683, 14.013], [6.403, 10.363, 15.87], [2.394, 9.203, 18.97], [7.137, 1.571, 13.84], [10.342, 1.442, 17.685], [6.81, 1.52, 15.534], [9.894, 5.272, 16.454], [1.846, 5.616, 14.81], [6.588, 4.428, 12.154], [0.996, 1.106, 14.999], [4.168, 8.798, 16.503]]}, "run_times": ["melt and quench of 2 cells with the learned potential PET-MAD, 64 runs (165 atoms): 2,256 to 6,742 s each on 4 vCPUs (AMD EPYC, Intel Xeon).", "r²SCAN relaxation, 128 runs (165 atoms): 96 to 715 s each on 16 vCPUs (AMD EPYC, Intel Xeon).", "HSE06 single point, 4 runs (165 atoms): 383 to 537 s each on 16 vCPUs (AMD EPYC)."]}